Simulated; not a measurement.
{"formula": "Ag4O3", "space_group": "C2/c", "property": "relaxed structure and formation energy", "method": {"name": "r²SCAN", "program": "dft", "known_error": "On oxides and halides in our tests, it missed measured formation enthalpies by 0.07 eV per atom and volumes by 1% on average. Its competing phases and elements may have used any of our builds. Put on one zero, their energies agreed within 0.13 meV per atom in nine of ten, but about one magnetic run in fifty ended in another state."}, "notes": ["A learned potential took the relaxation's first steps, and DFT finished it. No distortion of lower symmetry was looked for, except any that an order of spins or orbitals brings, so the crystal may be unstable against one.", "The hull is built from a list of measured and predicted phases of these elements, in the same method. Most of those were relaxed by a learned potential and then loosely by DFT, which in a few left the potential's cell as it was.", "In our tests the cohesive energies of 22 transition metals missed by 0.4 eV per atom on average, and a compound carries its elements' errors in proportion.", "The states at the Fermi level are averaged over about 0.1 eV.", "A label such as Ag1 counts that element's sites, in the structure's order.", "The formation energy is relative to fcc Ag and O₂ molecules.", "Without a U, r²SCAN can turn an insulating oxide or halide with moments into a metal."], "caution": "Some of these results are doubtful; see the notes after them.", "structure": {"cell": {"a": 9.281, "b": 8.983, "c": 6.812, "beta": 127.71}, "sites": [["Ag", "4a", 0, 0, 0], ["Ag", "4b", 0, 0.5, 0], ["Ag", "4c", 0.25, 0.25, 0], ["Ag", "4d", 0.25, 0.25, 0.5], ["O", "4e", 0, 0.1451, 0.25], ["O", "8f", 0.2414, 0.3837, 0.2397]], "relaxed_in": "r²SCAN", "before_relaxation": {"source": "a calculated one, made by putting other elements into a structure from the Materials Project or the Crystallography Open Database and relaxing it with the learned potential PET-OMat", "space_group": "I4_1/amd", "origin_choice": 2, "cell": {"a": 6.617, "c": 10.729}, "sites": [["Ag", "8c", 0, 0, 0], ["Ag", "8d", 0, 0, 0.5], ["O", "4a", 0, 0.75, 0.125], ["O", "8e", 0, 0.25, 0.1309]]}}, "values": {"formation_energy_eV_per_atom": -0.135, "energy_above_hull_meV_per_atom": 17, "cohesive_energy_eV_per_atom": 2.99, "band_gap_eV": 0.0, "states_at_fermi_level_per_eV_per_atom": 0.2, "unenhanced_sommerfeld_coefficient_mJ_per_K2_per_mol_of_atoms": 0.48, "density_g_per_cm3": 7.09, "volume_Å3_per_atom": 16.05, "magnetic_order": "antiferromagnetic", "kind_of_order_is_decided_in_this_method": true, "net_moment_μB_per_formula_unit": 0.0, "dimensions_of_bonding": 3, "is_polar": false, "nearest_neighbours_Å": {"Ag–O": 2.07}, "neighbours": {"Ag1": "4 O (2 at 2.14 and 2 at 2.19 Å) [AgO₄ square, angles 80 to 100°]", "Ag2": "2 O at 2.07 Å (180° apart)", "Ag3": "2 O at 2.07 Å (180° apart)", "Ag4": "4 O (2 at 2.08 and 2 at 2.10 Å) [AgO₄ square, angles 83 to 97°]", "O1": "4 Ag (2 at 2.08 and 2 at 2.14 Å)", "O2": "4 Ag (2 at 2.07, 1 at 2.10 and 1 at 2.19 Å)"}, "shortest_distances_of_other_pairs_Å": {"Ag–Ag": 3.23}, "lowest_mixture_of_other_formulas": [{"formula": "AgO", "space_group": "P2_1/c", "share_of_atoms": 0.571, "formation_energy_eV_per_atom": -0.156, "structure_is_from": "the Materials Project"}, {"formula": "Ag2O", "space_group": "Pn-3m", "share_of_atoms": 0.429, "formation_energy_eV_per_atom": -0.148, "structure_is_from": "the Materials Project"}], "energy_above_that_mixture_meV_per_atom": 17}, "notes_on_the_results": {"notes": ["The crystal's relaxation began in space group I4_1/amd with 14 atoms in the primitive cell, and didn't keep that symmetry.", "Through their 4 O, Ag1 and Ag4 each share edges with 2 Ag, and corners with 8 Ag (Ag–O–Ag 105 to 126°). Through their 2 O, Ag2 and Ag3 each share corners with 6 Ag (Ag–O–Ag 102 to 121°).", "Another structure of this formula, one built by analogy in space group I4_1/amd, lies 3 meV per atom above the crystal, which counts as a tie, and has nearly the same volume.", "DFT often gives a metal weak moments that the real one lacks, so this one's may not be real.", "Against the structure on which the magnetic orders were first compared, the lowest one's relaxation strains the crystal by up to 5.0% and shifts atoms by up to 0.18 Å."]}, "run_times": {"relaxation_and_ground_state": ["r²SCAN single point, 12 runs: from 10 s (14 atoms, 75 k-points, spin-polarised) to 2.2 min (28 atoms, 108 k-points, spin-polarised, light settings) on 4 vCPUs, summing to 9.7 min.", "r²SCAN single point (28 atoms, 256 k-points, spin-polarised): 91 s on 16 vCPUs (AMD EPYC).", "r²SCAN single point (28 atoms, 256 k-points, spin-polarised): 5 s on one H100 GPU.", "r²SCAN relaxation (14 atoms, 200 k-points, spin-polarised, 4 steps): 26 s on 4 vCPUs (Intel Xeon 6975P-C).", "r²SCAN relaxation (28 atoms, 108 k-points, spin-polarised, 9 steps): 2.3 min on 16 vCPUs (AMD EPYC).", "r²SCAN relaxation (28 atoms, 96 k-points, spin-polarised, 15 steps): 12 s on one H100 GPU.", "r²SCAN single point with band energies (28 atoms, 256 k-points, bands at 174 k-points, spin-polarised): 2.7 min on 16 vCPUs (Intel Xeon 6975P-C).", "Together these used 2.4 vCPU-hours and 17 s of an H100."]}}